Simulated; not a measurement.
{"formula": "Ba3Sr4Ca4", "space_group": "C2/m", "property": "Bader charges", "method": {"name": "r²SCAN, with Bader's analysis of the density", "program": "our DFT code", "known_error": "In our tests on over 100 crystals, our DFT code's and VASP's mean charges of an element differed by 0.01 e in the median, and by about 0.3 e at most, in perchlorates, where our DFT code's match a calculation with all the electrons."}, "notes": ["Sites are numbered by element in the order of the structure's list, and are given only where an element's atoms differ by 0.05 e or more.", "A Bader charge is not an oxidation state: in a salt it's usually smaller, and in an alloy it also counts how the atoms share the space.", "Our own script averages the atoms' charges, and gives any maximum of the density on a bond between two like atoms of a non-metal or metalloid to those atoms.", "Electrons between the atoms, as in an electride, count as an atom's unless the density has a maximum there."], "caution": "The crystal's structure or ground state is in some doubt; see the notes after the results.", "values": {"mean_charges_e": {"Ba": 0.39, "Sr": 0.51, "Ca": -0.8}, "charges_of_unlike_sites_e": {"Ca1": -0.94, "Ca2": -0.66}, "mean_basin_volumes_Å3": {"Ba": 48.8, "Sr": 42.1, "Ca": 65.9}}, "structure": {"cell": {"a": 42.878, "b": 6.667, "c": 4.051, "beta": 92.59}, "sites": [["Ba", "2a", 0, 0, 0], ["Ba", "4i", 0.3637, 0, 0.9318], ["Sr", "4i", 0.0906, 0, 0.728], ["Sr", "4i", 0.2723, 0, 0.1889], ["Ca", "4i", 0.182, 0, 0.4516], ["Ca", "4i", 0.4553, 0, 0.6327]], "relaxed_in": "r²SCAN", "starting_structure": "a calculated one from the Alexandria database"}, "ground_state": {"method": "r²SCAN", "program": "our DFT code", "energy_above_hull_meV_per_atom": 47, "magnetic_order": "none", "kind_of_order_is_decided_in_this_method": false}, "notes_on_the_results": {"notes": ["The remaining notes are on the crystal's structure and ground state.", "A rougher run with a net moment of 1 μB held in the primitive cell lay 15.6 meV per atom lower, so a state with moments probably lies lower."]}, "run_times": {"this_property": ["Our DFT code, r²SCAN single point with Bader charges (11 atoms, 168 k-points): 18 s on 16 vCPUs (AMD EPYC)."]}}